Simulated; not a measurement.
{"formula": "La2Ni4CuGe3", "space_group": "P-4m2", "property": "plasma frequency and Fermi velocity", "method": {"name": "r²SCAN", "program": "The DFT code and BoltzTraP2 26.3.1", "known_error": "In our tests on 28 metals, its plasma frequencies missed the measured ones by 13% in the median and were mostly too high, most of all in the magnets Fe and FeSn, at 1.7 and 2.6 times the measured."}, "notes": ["BoltzTraP2 interpolated the bands from 312 irreducible k-points. The sums over the Fermi surface are at 300 K, without spin–orbit coupling. The plasma frequency is Drude's, unscreened. All electrons are taken to have one mean free path λ, which isn't calculated. Correlations that make electrons heavier are left out."], "structure": {"cell": {"a": 4.185, "c": 9.608}, "sites": [["La", "2g", 0, 0.5, 0.2534], ["Ni", "1a", 0, 0, 0], ["Ni", "1b", 0.5, 0.5, 0], ["Ni", "2g", 0, 0.5, 0.6251], ["Cu", "1c", 0.5, 0.5, 0.5], ["Ge", "1d", 0, 0, 0.5], ["Ge", "2g", 0, 0.5, 0.8753]], "relaxed_in": "r²SCAN", "starting_structure": "a calculated one from the Alexandria database"}, "values": {"plasma_frequency_eV": 3.88, "rms_fermi_velocity_1e5_m_per_s": 3.75, "resistivity_times_mean_free_path_1e-16_ohm_m2": 13.3, "lowest_plasma_frequency_eV": 2.97, "highest_plasma_frequency_eV": 4.26, "resistivity_times_mean_free_path_along_best_axis_1e-16_ohm_m2": 11.2, "resistivity_times_mean_free_path_along_worst_axis_1e-16_ohm_m2": 21.7}, "ground_state": {"method": "r²SCAN", "program": "dft", "energy_above_hull_meV_per_atom": 3, "magnetic_order": "none"}, "notes_on_the_results": {"notes": ["The plasma frequency is 4.26 eV in the ab plane and 2.97 along c, with a root mean square of 3.88. On their own k-mesh, these sums have 0.69 states per eV and atom at the Fermi level.", "The resistivity times λ is 11.2 × 10⁻¹⁶ Ω m² in the ab plane and 21.7 along c, with a harmonic mean of 13.3."]}, "run_times": {"this_property": ["r²SCAN single point with band energies (10 atoms, 256 k-points, bands at 56 k-points): 27 s on 4 vCPUs (AMD EPYC).", "r²SCAN single point with band energies, 4 runs (10 atoms, 256 k-points): from 12 s (bands at 126 k-points) to 31 s (bands at 320 k-points) on 16 vCPUs (AMD EPYC), summing to 90 s.", "BoltzTraP2, band interpolation and Boltzmann transport, 3 runs (10 atoms, 7 bands): from 4 s (56 irreducible k-points) to 5 s (312 irreducible k-points) on 4 vCPUs (AMD EPYC), summing to 13 s.", "Together these used 27 vCPU-minutes."]}}